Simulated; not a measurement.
{"formula": "Mo5Mn", "space_group": "Cmmm", "property": "Bader charges", "method": {"name": "r²SCAN, with Bader's analysis of the density", "program": "our DFT code", "known_error": "In our tests on over 100 crystals, our DFT code's and VASP's mean charges of an element differed by 0.01 e in the median, and by about 0.3 e at most, in perchlorates, where our DFT code's match a calculation with all the electrons."}, "notes": ["A Bader charge is not an oxidation state: in a salt it's usually smaller, and in an alloy it also counts how the atoms share the space.", "Our own script averages the atoms' charges, and gives any maximum of the density on a bond between two like atoms of a non-metal or metalloid to those atoms.", "Electrons between the atoms, as in an electride, count as an atom's unless the density has a maximum there.", "The remaining notes are on the crystal's structure and ground state.", "r²SCAN can give a metal moments that are too large, or that the real one lacks, and can choose the wrong order."], "values": {"mean_charges_e": {"Mo": -0.03, "Mn": 0.17}, "mean_basin_volumes_Å3": {"Mo": 15.9, "Mn": 12.2}}, "structure": {"cell": {"a": 4.4, "b": 13.201, "c": 3.15}, "sites": [["Mo", "2a", 0, 0, 0], ["Mo", "4i", 0, 0.3327, 0], ["Mo", "4j", 0, 0.1635, 0.5], ["Mn", "2c", 0.5, 0, 0.5]], "relaxed_in": "r²SCAN", "starting_structure": "a calculated one from the Alexandria database"}, "ground_state": {"method": "r²SCAN", "program": "our DFT code", "energy_above_hull_meV_per_atom": 67, "magnetic_order": "ferromagnetic"}, "run_times": {"this_property": ["Our DFT code, r²SCAN single point with Bader charges (6 atoms, 972 k-points, spin-polarised): 94 s on 4 vCPUs (Intel Xeon)."]}}